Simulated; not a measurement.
{"formula": "LaBiSn2O7", "space_group": "Fd-3m", "property": "random alloy", "of": {"alloy": "(La1-xBix)2Sn2O7", "x": 0.5}, "method": {"name": "r²SCAN on a special quasirandom cell of 110 atoms, at 0 K and without the entropy of mixing; the gap is HSE06's without spin–orbit coupling, self-consistent on one k-point, plus what a dense mesh adds in the end members, and with degenerate band edges averaged", "program": "The DFT code, and icet 4.0 for the arrangement", "known_error": "In our tests on 56 compounds of Tl, Pb or Bi, HSE06 without spin–orbit coupling missed the measured gap by 0.5 eV on average, and was usually too wide."}, "notes": ["The distances are means over each shared site's 8 nearest atoms in the structure that is given, and leave out any bond that the cell has formed since."], "caution": "Some of these results are doubtful; see the notes after them.", "values": {"band_gap_eV": 4.32, "band_gap_with_spin_orbit_eV": null, "gap_type": null, "bowing_at_this_x_eV": null, "end_members_gaps_in_this_structure_eV": {"La2Sn2O7": 4.4, "Bi2Sn2O7": 3.83}, "mixing_energy_meV_per_atom": -11.9, "interaction_parameter_eV_per_shared_site": -0.262, "formation_energy_eV_per_atom": -2.224, "density_g_per_cm3": 7.53, "volume_Å3_per_atom": 13.97, "volume_above_vegards_law_percent": 1.0, "mean_lengths_of_the_given_structures_bonds_Å": {"La–O": 2.56, "Bi–O": 2.58}}, "structure": {"origin_choice": 2, "cell": {"a": 10.713}, "sites": [[{"La": 0.5, "Bi": 0.5}, "16c", 0, 0, 0], ["Sn", "16d", 0.5, 0.5, 0.5], ["O", "8a", 0.125, 0.125, 0.125], ["O", "48f", 0.4218, 0.125, 0.125]], "relaxed_in": "r²SCAN", "starting_structure": "one between the relaxed La2Sn2O7 and Bi2Sn2O7, both begun in the structure of La2Sn2O7, which is a calculated one from the Materials Project"}, "ground_state": {"method": "r²SCAN", "program": "dft", "energy_above_hull_meV_per_atom": 0}, "notes_on_the_results": {"notes": ["The cell didn't keep the structure that is given, since the atoms of one kind of site moved 0.26 Å together, so its values are those of a distorted form.", "The gap lies 0.2 eV above the line between the end members', which may come from a distortion that they weren't free to make, or from so small a cell's lack of the clusters that would narrow it.", "The valence top has only 41% of its weight at X, unlike an end member's, so the gap counts as neither direct nor indirect. It may be narrower in a larger cell.", "The gap with spin–orbit coupling has no value, since the valence top's levels lie 0.09 eV apart in this cell, and the coupling moves them differently. Taken as it stands, the coupling's change of −0.20 eV would give 4.12 eV.", "The bowing has no value, since a band edge is unlike the end members'. Taken as they stand, the gaps would give −0.15 eV.", "That figure is of the gap from X to Γ, which is 4.73 eV in La2Sn2O7 and 3.83 in Bi2Sn2O7.", "By a learned potential, Bi2Sn2O7 would distort in this structure and gain 19 meV per atom. Its energy and volume leave that out, while the alloy's cell was free to distort, so the mixing energy may be too low, and the departure from Vegard's law may be the distortion's.", "Among measured and predicted phases the hull is of Bi2Sn2O7 (Cc) and La2Sn2O7 (Fd-3m), and lies 11 meV per atom below the end members in this structure, from which the mixing energy is taken. The alloy lies below that hull.", "The structure is the supercell's average, in La2Sn2O7's symmetry, and the atoms lie up to 0.37 Å from its sites. A learned potential took the relaxation's first steps, and DFT finished it.", "The formation energy is relative to rhombohedral Bi, double hcp La, grey Sn and O₂ molecules."]}, "run_times": {"this_property": ["r²SCAN single point, 3 runs (22 atoms): from 4 s (3×3×3 k-mesh) to 11 s (5×5×5 k-mesh) on 4 vCPUs, summing to 21 s.", "r²SCAN relaxation (22 atoms, 3×3×3 k-mesh, 5 steps): 12 s on 4 vCPUs (Intel Xeon Platinum 8488C).", "r²SCAN single point with band energies, 2 runs (22 atoms, 3×3×3 k-mesh): 5 s (bands at 2 k-points) and 10 s (bands at 20 k-points) on 4 vCPUs (AMD EPYC).", "r²SCAN+SOC single point with band energies (22 atoms, 3×3×3 k-mesh, bands at 5 k-points): 9 s on 16 vCPUs (AMD EPYC).", "The learned potential PET-MAD, first guess at the structure, which DFT may not use (22 atoms): 15 s on 4 vCPUs (AMD EPYC).", "r²SCAN single point, 5 runs (22 atoms): from 12 s (3×3×3 k-mesh, spin-polarised) to 18 s (40 k-points) on 4 vCPUs (AMD EPYC), summing to 73 s.", "r²SCAN relaxation, 3 runs (22 atoms, 3×3×3 k-mesh): from 9 s (2 steps) to 13 s (6 steps) on 4 vCPUs (AMD EPYC), summing to 34 s.", "r²SCAN relaxation (110 atoms, 2×2×2 k-mesh, 7 steps): 95 s on 16 vCPUs (AMD EPYC).", "r²SCAN single point with band energies, 5 runs (22 atoms): from 8 s (5 k-points, bands at 3 k-points) to 16 s (3×3×3 k-mesh, bands at 21 k-points) on 4 vCPUs (AMD EPYC), summing to 51 s.", "r²SCAN single point with band energies (110 atoms, 1 k-point, bands at 8 k-points): 41 s on 16 vCPUs (AMD EPYC).", "The learned potential PET-MAD, relaxations of the shaken end members, with the choice of their supercell (110 atoms): 2.4 min on 4 vCPUs (AMD EPYC).", "HSE06 single point with band energies, 4 runs (22 atoms, bands at 3 k-points): from 16 s (16 k-points) to 33 s (5 k-points) on 16 vCPUs (AMD EPYC), summing to 97 s.", "icet and the learned potential PET-MAD, search for a special quasirandom structure, and its relaxation to start DFT from (110 atoms): 1.9 min on 4 vCPUs (AMD EPYC).", "r²SCAN+SOC single point with band energies, 2 runs (22 atoms, 5 k-points, bands at 3 k-points): 22 s each on 4 vCPUs (AMD EPYC).", "r²SCAN+SOC single point with band energies (110 atoms, 1 k-point, bands at 2 k-points): 89 s on 16 vCPUs (AMD EPYC).", "HSE06 single point with unfolded bands (110 atoms, 1 k-point, bands at 3 k-points): 29 min on 16 vCPUs (AMD EPYC).", "Together these used 9.7 vCPU-hours.", "Of these, the runs added for a random alloy's supercell (methods run: r²SCAN, a learned potential, HSE06, r²SCAN+SOC) used 9.7 vCPU-hours.", "A calculation may also rest on runs that weren't added for it.", "Its runs, timed or not, include those on its pure end members."]}}